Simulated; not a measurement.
{"formula": "Ba2AuScO6", "space_group": "Fm-3m", "property": "elastic stiffness", "method": {"name": "r²SCAN, from the stresses under strains of about 1% with the atoms relaxed, at 0 K", "program": "dft", "known_error": "In our tests of r²SCAN on semiconductors and insulators without moments, the bulk modulus was typically 6% from the measured one (167 crystals), and the shear modulus 4%, mostly too high (57)."}, "notes": ["The constants are the independent ones, in Voigt's notation.", "The first three moduli are a polycrystal's, as Hill's means of Reuss's and Voigt's bounds, and they give the sound speeds and the Debye temperature. The hydrostatic bulk modulus is a single crystal's, in the limit of zero pressure. The minimum conductivity is Cahill's estimate of what vibrations alone would carry in the same solid fully disordered, at high temperature, and isn't the crystal's.", "An elastically stable crystal can still have unstable vibrations.", "The values leave out spin–orbit coupling.", "The remaining notes are on the crystal's structure and ground state.", "In our tests on compounds of Rh, Ir, Pd, Pt or Au with oxygen or a halogen, the gap in r²SCAN was typically 30 to 50% narrower than HSE06's, which may itself be too wide."], "structure": {"cell": {"a": 8.189}, "sites": [["Ba", "8c", 0.25, 0.25, 0.25], ["Au", "4a", 0, 0, 0], ["Sc", "4b", 0.5, 0.5, 0.5], ["O", "24e", 0.2449, 0, 0]], "relaxed_in": "r²SCAN", "starting_structure": "a calculated one from the Open Quantum Materials Database"}, "values": {"bulk_modulus_GPa": 151, "shear_modulus_GPa": 89.4, "young_modulus_GPa": 224, "poisson_ratio": 0.25, "elastically_stable": true, "elastic_constants_GPa": {"C11": 274, "C12": 89.3, "C44": 87.4}, "density_g_per_cm3": 7.41, "hydrostatic_bulk_modulus_GPa": 151, "bulk_modulus_bounds_GPa": [151, 151], "shear_modulus_bounds_GPa": [89.4, 89.5], "universal_anisotropy_index": 0.01, "bulk_over_shear_modulus": 1.69, "young_moduli_along_x_y_z_GPa": [231, 231, 231], "linear_compressibilities_along_x_y_z_per_TPa": [2.21, 2.21, 2.21], "longitudinal_sound_speed_km_per_s": 6.04, "transverse_sound_speed_km_per_s": 3.47, "mean_sound_speed_km_per_s": 3.86, "debye_temperature_K": 480, "minimum_lattice_thermal_conductivity_W_per_m_K": 1.3}, "ground_state": {"method": "r²SCAN", "program": "dft", "energy_above_hull_meV_per_atom": 1, "magnetic_order": "none"}, "run_times": {"this_property": ["r²SCAN relaxation in a fixed cell for the elastic constants, 2 runs (10 atoms, 5×5×5 k-mesh): 16 s (3 steps) and 19 s (4 steps) on 4 vCPUs (AMD EPYC)."]}}